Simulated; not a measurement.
{"formula": "SrFe3O(PO4)3", "space_group": "P2_1/m", "property": "effective masses", "method": {"name": "r²SCAN+U without spin–orbit coupling or phonons, as the bare bands' conductivity masses, averaged over each edge's carriers at 300 K", "program": "The DFT code and BoltzTraP2 26.3.1"}, "notes": ["A carrier's mass is the harmonic mean over directions.", "The distance to the next band is the least at one k-point, among the states within 0.1 eV of the edge.", "A density-of-states mass is that of one band with both spins which would hold as many carriers.", "The moments are held in their order, which a real crystal may have lost at 300 K. Another order, even of nearly the same energy, can halve or double a heavy mass.", "Values are capped at 50 mₑ. A heavier mass is only rough, and the interpolation's noise can make it far too light.", "These masses can depend strongly on the U, and with the same U two codes differed by a quarter in one of our tests. Real carriers in such a crystal may hop as small polarons, which are left out.", "Coordinates of k are in the reciprocal axes of the conventional cell.", "The remaining notes are on the crystal's structure and ground state.", "In our tests on oxides, the gap in r²SCAN with a U missed measured ones by 0.5 eV on average, and was about as often too wide as too narrow.", "r²SCAN+U can choose the wrong magnetic order, or give one to a crystal that really has none."], "caution": "Some of these results are doubtful; see the notes after them.", "values": {"electron_mass_mₑ": 4.2, "electron_masses_by_direction_mₑ": {"along b": 1.4, "at 9° from the normal to the ab plane": "over 50", "at 9° from a": "over 50"}, "electron_density_of_states_mass_mₑ": 5.4, "effective_density_of_conduction_states_at_300_K_per_cm3": 3.1e+20, "conduction_bottom_at": "zone-boundary point k = (0.5, 0, −0.5)", "distance_to_the_next_conduction_band_of_its_spin_eV": 0.02, "distance_to_the_conduction_bottom_of_the_other_spin_eV": 0.65, "hole_mass_mₑ": 3.6, "hole_masses_by_direction_mₑ": {"along b": 1.4, "at 12° from a": 17, "at 12° from the normal to the ab plane": 32}, "hole_density_of_states_mass_mₑ": 3.1, "effective_density_of_valence_states_at_300_K_per_cm3": 1.4e+20, "valence_top_at": "Γ", "distance_to_the_next_valence_band_of_its_spin_eV": 0.0, "distance_to_the_valence_top_of_the_other_spin_eV": 0.08}, "structure": {"cell": {"a": 7.594, "b": 6.377, "c": 10.347, "beta": 99.67}, "sites": [["Sr", "2e", 0.3326, 0.25, 0.7983], ["Fe", "2a", 0, 0, 0], ["Fe", "2e", 0.3474, 0.25, 0.1974], ["Fe", "2e", 0.7883, 0.25, 0.44], ["P", "2e", 0.2156, 0.25, 0.4807], ["P", "2e", 0.6857, 0.25, 0.1148], ["P", "2e", 0.7453, 0.25, 0.7626], ["O", "2e", 0.0236, 0.25, 0.4042], ["O", "2e", 0.1228, 0.25, 0.0904], ["O", "2e", 0.3475, 0.25, 0.3861], ["O", "2e", 0.494, 0.25, 0.0395], ["O", "2e", 0.6497, 0.25, 0.2584], ["O", "2e", 0.7973, 0.25, 0.6271], ["O", "2e", 0.9215, 0.25, 0.8662], ["O", "4f", 0.2097, 0.5527, 0.9097], ["O", "4f", 0.2467, 0.0594, 0.5745], ["O", "4f", 0.3686, 0.5613, 0.2119]], "relaxed_in": "r²SCAN+U (U = 2.5 eV on Fe)", "starting_structure": "a measured one from the Crystallography Open Database"}, "ground_state": {"method": "r²SCAN+U", "program": "dft", "energy_above_hull_meV_per_atom": 0, "magnetic_order": "ferrimagnetic", "kind_of_order_is_decided_in_this_method": false}, "notes_on_the_results": {"notes": ["Electrons, whose edge lies at the zone-boundary point k = (0.5, 0, −0.5): 1.41 mₑ along b, 390 at 9° from the normal to the ab plane and 500 at 9° from a, with a harmonic mean of 4.19. Their density-of-states mass, that of one band with both spins which would hold as many carriers as all their valleys do, is 5.40 mₑ. At the edge's own wavevector, the next band of its spin lies 0.09 eV higher. Among the states within 0.1 eV of the edge, that vertical distance falls to about 0.02 eV. The other spin's edge lies about 0.65 eV higher.", "HSE06 puts the conduction bottom at zone-boundary point k = (0.5, 0, 0), so the electrons' masses may differ from these.", "The remaining notes are on the crystal's structure and ground state.", "The magnetic order is undecided, since the lowest states are too close to rank with confidence."], "on_the_method": {"known_error": "We have no test on magnets or on bands as narrow as its electrons' and holes', whose masses depend strongly on the functional and the U, and whose real carriers often hop as small polarons."}}, "run_times": {"this_property": ["r²SCAN+U single point with band energies, 8 runs (40 atoms, 96 k-points, spin-polarised): from 31 s (bands at 1 k-point) to 2.1 min (bands at 160 k-points) on 16 vCPUs (AMD EPYC), summing to 13 min.", "BoltzTraP2, band interpolation and Boltzmann transport (40 atoms, 24 bands, 526 irreducible k-points): 9 s on 4 vCPUs (AMD EPYC).", "Together these used 3.5 vCPU-hours."]}}